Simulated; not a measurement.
{"formula": "KFeInH6", "space_group": "P312", "property": "spin–orbit splittings at the band edges", "method": {"name": "r²SCAN with spin–orbit coupling", "program": "dft", "known_error": "In our tests on 11 semiconductors with no atom heavier than tellurium, r²SCAN's split-off energies were typically 5% under the measured ones (in Carrier and Wei, arXiv:cond-mat/0403409), while its gaps are usually too narrow, and its spin splittings have had only one test against measurement (Sakano et al., arXiv:1205.3005)."}, "notes": ["The bands, and so the gap, were made self-consistent with spin–orbit coupling, with no atom moved.", "Coordinates of k are in the reciprocal axes of the conventional cell.", "The remaining notes are on the crystal's structure and ground state.", "The gap in r²SCAN is typically 20 to 30% too narrow, by our tests.", "r²SCAN puts the magnetic metals Cr, Fe and Co too low in energy beside many of their compounds, so this crystal's energy above the hull may be too high."], "structure": {"cell": {"a": 4.558, "c": 5.898}, "sites": [["K", "1a", 0, 0, 0], ["Fe", "1d", "1/3", "2/3", 0.5], ["In", "1f", "2/3", "1/3", 0.5], ["H", "6l", 0.0866, 0.3883, 0.3292]], "relaxed_in": "r²SCAN", "starting_structure": "a guess, made by putting other elements into a known structure and scaling its cell"}, "values": {"r²SCAN_gap_without_the_coupling_eV": 1.68, "r²SCAN_gap_with_the_coupling_eV": 1.64, "valence_top_at": "near k = (0.67, −0.33, 0.08)", "conduction_bottom_at": "near k = (0.33, 0.33, 0.46)", "valence_spin_splitting_meV": 82, "conduction_spin_splitting_meV": 11}, "ground_state": {"method": "r²SCAN", "program": "dft", "energy_above_hull_meV_per_atom": 30, "magnetic_order": "none"}, "notes_on_the_results": {"notes": ["Without the coupling, neither edge is a threefold level that lies clear of the other bands, so no split-off energy is given.", "Spins at the valence edge: the band's two branches lie 82 meV apart, with their spins along [0 0 1]. The edge is a valley away from the k-points at which time reversal makes them meet, so it has no linear coefficient. Of such points the band comes nearest to the edge at L, 91 meV lower, near which its branches part by 2αk, with α of 0.13 eV Å roughly along [0 1 0] and next to nothing across it.", "Spins at the conduction edge: the band's two branches lie 11 meV apart, with their spins along [0 0 1]. The edge is a valley away from the k-points at which time reversal makes them meet, so it has no linear coefficient."]}, "run_times": {"this_property": ["r²SCAN+SOC single point with band energies (9 atoms, 81 k-points, with a search for the band edges over many further k-points): 15 s on 16 vCPUs (Intel Xeon)."]}}